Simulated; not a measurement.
{"formula": "LuNiBC", "space_group": "P4/nmm", "property": "optical response and colour of a metal", "method": {"name": "r²SCAN", "program": "dft", "known_error": "In our tests on 21 metals, its reflectance near 633 nm missed the measured one by 4 percentage points in the median, but by 19 to 28 in copper, TiN and AuAl₂, and in an earlier test by 38 in VN."}, "notes": ["The spectrum is that of independent particles, without local fields or spin–orbit coupling. The free electrons' damping isn't calculated, but taken as 0.1 eV. The transitions between bands are smeared by 0.1 eV, and their lifetimes, which would smooth peaks and dips, are left out.", "A reflectance is a flat surface's at normal incidence, and the colour is that of its mirror reflection in daylight. They and ε are means over polarisations. The film is free-standing and has that mean ε, and the sunlight is AM1.5G. The sphere is far smaller than the wavelength, and a value for a range is a mean over photon energy.", "The lowest plasmon is taken as the first energy at which ε₁ rises through zero with an ε₂ under 2, or under 5 if that zero is sharp. The strongest peak of energy loss can lie far higher. Over 8 eV ε₁ often grazes zero, so the plasmon can be many eV wide, and another zero could have counted. Its energy hasn't been tested against measurement."], "values": {"unscreened_plasma_energy_of_free_electrons_eV": 3.51, "least_unscreened_plasma_energy_over_polarisations_eV": 3.41, "polarisation_of_plasmon_and_onset": "none, as they are those of the mean ε", "lowest_plasmon_eV": 18.79, "interband_onset_eV": null, "reflectance_percent": {"450 nm": 50, "550 nm": 49, "633 nm": 50, "650 nm": 49}, "permittivity_at_633_nm": {"ε1": 3.9, "ε2": 22}, "interband_ε2": {"0.5 eV": 14, "0.75 eV": 22, "1 eV": 20, "1.25 eV": 23, "1.5 eV": 23, "2 eV": 21, "3 eV": 11, "5 eV": 5.6}, "colour_CIELAB": {"L*": 76, "a*": 1, "b*": 0, "C*": 1}, "sunlight_absorbed_by_an_opaque_piece_percent": 49, "daylight_through_a_10_nm_film_percent": 26, "width_of_hyperbolic_range_eV": 0.0, "absorption_of_a_small_sphere_in_water_um2_per_um3": {"400 to 700 nm": 16, "700 to 1350 nm": 5.7}, "mean_interband_ε2_from_800_to_2500_nm": 21}, "structure": {"origin_choice": 2, "cell": {"a": 3.476, "c": 7.515}, "sites": [["Lu", "2c", 0.25, 0.25, 0.3394], ["Ni", "2a", 0.75, 0.25, 0], ["B", "2c", 0.25, 0.25, 0.8495], ["C", "2c", 0.25, 0.25, 0.6511]], "relaxed_in": "r²SCAN", "starting_structure": "a calculated one from the Materials Project"}, "ground_state": {"method": "r²SCAN", "program": "dft", "energy_above_hull_meV_per_atom": 0, "magnetic_order": "none"}, "notes_on_the_results": {"notes": ["The free electrons' plasma energy is 3.51 eV (3.4 across c and 3.7 along c). The mean ε₁ first rises through zero at 0.62 eV, but with an ε₂ of 23 that is too damped to count as a plasmon. The lowest zero that is sharp, or has little loss, is the plasmon at 18.79 eV.", "Up to 8 eV, the mean ε₂ of the transitions between bands has a local peak of 24 at 1.4 eV. It is already over 1 at 0.3 eV, the lowest energy that is looked at, so no onset is given. A clear window, in which it stays under 1 just above the plasmon, is looked for only where the plasmon lies under 5 eV.", "At 633 nm, by axis, ε is 4.1 + 15i across c and 3.5 + 35i along c. Depending on the polarisation, it reflects 45% across c and 61% along c, a contrast of 16 points.", "The absorption of a small sphere of it in water has no strong, clear peak between 0.5 and 5 eV, but rises to 56 μm² per μm³ by 5 eV. The sphere's plasmon needs ε₁ near −3.5 and a small ε₂.", "From 2.01 eV to 6.44 eV, ε₁ is negative for one polarisation and positive for another, and that is the widest of several such stretches. But to count as hyperbolic it has to be larger in size than ε₂ in both, and no such range is 0.05 eV wide. Within that stretch it comes nearest at 5.72 eV, where ε is 2.5 + 5.1i across c and −1.7 + 4.4i along c."]}, "run_times": {"this_property": ["r²SCAN single point with independent-particle optics (8 atoms, 648 k-points, 51 empty bands): 16 min on 4 vCPUs (AMD EPYC)."]}}